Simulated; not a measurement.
{"series": "A metal's adatom takes a ligand from the terrace and desorbs (the metal and its face: Ru on Ru(0001); the element that it takes: F; the atoms of that element that it already has: 5; its other ligands, which are O atoms: 0)", "what_changes": "the atoms of that element on the cell's terrace", "about": "These values are gathered from the members' own records, and the series may have further members that aren't given here. A pair of members is compared in the methods that have both. The methods disagree on it if two put it in opposite orders, each by more than any stated margin, and it's otherwise too close to tell if one is within that margin. Signs are counted likewise. A percentage is null where the mean size is within the margin. Agreement between methods doesn't show that they're right.", "quantities": [{"quantity": "the reaction energy of the ligand's uptake, to the lowest adsorbed product found, in eV", "methods_and_checks": ["Plane-wave PAW DFT on slabs in the DFT code, with no zero-point terms. A learned potential proposed the structures, r²SCAN+rVV10 converged them, and any other method is a single point on those. This sort of step hasn't been checked against measurements. In a related check of 14 measured bonds of H, O, Cl and I atoms to metals, r²SCAN+rVV10 overbound by a mean 12% (28% in the four with a halogen), where RPBE erred by 5%. RPBE has no dispersion term, so can put a state that dispersion binds, as it does a large adsorbed molecule, far too high. The methods' agreement is therefore also counted without it."], "members": [{"member": "1", "note": "Its own record lists a doubt. In its adsorbed product the adatom has lifted clear of the terrace, so that product isn't like one in which it stays.", "r²SCAN+rVV10": 1.43, "rev-vdW-DF2": 1.4, "RPBE": 0.75}, {"member": "4", "note": "Its own record lists a doubt. In its adsorbed product the adatom has lifted clear of the terrace, so that product isn't like one in which it stays.", "r²SCAN+rVV10": 1.25, "rev-vdW-DF2": 1.25, "RPBE": 0.59}, {"member": "9", "note": "Its own record lists a doubt. In its adsorbed product the adatom has lifted clear of the terrace, so that product isn't like one in which it stays.", "r²SCAN+rVV10": 0.33, "rev-vdW-DF2": 0.38, "RPBE": -0.37}], "agreement": {"margin": 0.03, "all methods but RPBE": {"on_each_member's_sign": {"agree": 3, "disagree": 0}, "on_each_pair's_order": {"agree": 3, "disagree": 0}}, "all methods": {"on_each_member's_sign": {"agree": 2, "disagree": 1}, "on_each_pair's_order": {"agree": 3, "disagree": 0}}, "rev-vdW-DF2 against r²SCAN+rVV10": {"on_each_member's_sign": {"agree": 3, "disagree": 0}, "on_each_pair's_order": {"agree": 3, "disagree": 0}, "mean_difference": 0.00667, "mean_absolute_difference_as_percent_of_the_mean_size": 2.7, "mean_absolute_difference_in_changes_between_members_as_percent_of_their_mean_size": 7.3}, "RPBE against r²SCAN+rVV10": {"on_each_member's_sign": {"agree": 2, "disagree": 1}, "on_each_pair's_order": {"agree": 3, "disagree": 0}, "mean_difference": -0.68, "mean_absolute_difference_as_percent_of_the_mean_size": 67.8, "mean_absolute_difference_in_changes_between_members_as_percent_of_their_mean_size": 3.6}}}, {"quantity": "the desorption energy of the lowest adsorbed product found, in eV", "methods_and_checks": ["Plane-wave PAW DFT on slabs in the DFT code, with no zero-point terms. A learned potential proposed the structures, r²SCAN+rVV10 converged them, and any other method is a single point on those. This sort of step hasn't been checked against measurements. In a related check of 14 measured bonds of H, O, Cl and I atoms to metals, r²SCAN+rVV10 overbound by a mean 12% (28% in the four with a halogen), where RPBE erred by 5%. RPBE has no dispersion term, so can put a state that dispersion binds, as it does a large adsorbed molecule, far too high. The methods' agreement is therefore also counted without it."], "members": [{"member": "1", "note": "Its own record lists a doubt. In its adsorbed product the adatom has lifted clear of the terrace, so that product isn't like one in which it stays.", "r²SCAN+rVV10": 5.06, "rev-vdW-DF2": 4.15, "RPBE": 3.15}, {"member": "4", "note": "Its own record lists a doubt. In its adsorbed product the adatom has lifted clear of the terrace, so that product isn't like one in which it stays.", "r²SCAN+rVV10": 5.15, "rev-vdW-DF2": 4.22, "RPBE": 3.11}, {"member": "9", "note": "Its own record lists a doubt. In its adsorbed product the adatom has lifted clear of the terrace, so that product isn't like one in which it stays.", "r²SCAN+rVV10": 4.36, "rev-vdW-DF2": 3.31, "RPBE": 1.86}], "agreement": {"margin": 0.03, "all methods but RPBE": {"on_each_member's_sign": {"agree": 3, "disagree": 0}, "on_each_pair's_order": {"agree": 3, "disagree": 0}}, "all methods": {"on_each_member's_sign": {"agree": 3, "disagree": 0}, "on_each_pair's_order": {"agree": 2, "disagree": 1}}, "rev-vdW-DF2 against r²SCAN+rVV10": {"on_each_member's_sign": {"agree": 3, "disagree": 0}, "on_each_pair's_order": {"agree": 3, "disagree": 0}, "mean_difference": -0.963, "mean_absolute_difference_as_percent_of_the_mean_size": 19.8, "mean_absolute_difference_in_changes_between_members_as_percent_of_their_mean_size": 17.7}, "RPBE against r²SCAN+rVV10": {"on_each_member's_sign": {"agree": 3, "disagree": 0}, "on_each_pair's_order": {"agree": 2, "disagree": 1}, "mean_difference": -2.15, "mean_absolute_difference_as_percent_of_the_mean_size": 44.3, "mean_absolute_difference_in_changes_between_members_as_percent_of_their_mean_size": 74.7}}}, {"quantity": "the reaction energy, to the product in the gas, in eV", "methods_and_checks": ["Plane-wave PAW DFT on slabs in the DFT code, with no zero-point terms. A learned potential proposed the structures, r²SCAN+rVV10 converged them, and any other method is a single point on those. This sort of step hasn't been checked against measurements. In a related check of 14 measured bonds of H, O, Cl and I atoms to metals, r²SCAN+rVV10 overbound by a mean 12% (28% in the four with a halogen), where RPBE erred by 5%. RPBE has no dispersion term, so can put a state that dispersion binds, as it does a large adsorbed molecule, far too high. The methods' agreement is therefore also counted without it."], "members": [{"member": "1", "note": "Its own record lists a doubt. In its adsorbed product the adatom has lifted clear of the terrace, so that product isn't like one in which it stays.", "r²SCAN+rVV10": 6.49, "rev-vdW-DF2": 5.56, "RPBE": 3.9}, {"member": "4", "note": "Its own record lists a doubt. In its adsorbed product the adatom has lifted clear of the terrace, so that product isn't like one in which it stays.", "r²SCAN+rVV10": 6.4, "rev-vdW-DF2": 5.47, "RPBE": 3.71}, {"member": "9", "note": "Its own record lists a doubt. In its adsorbed product the adatom has lifted clear of the terrace, so that product isn't like one in which it stays.", "r²SCAN+rVV10": 4.68, "rev-vdW-DF2": 3.7, "RPBE": 1.49}], "agreement": {"margin": 0.03, "all methods but RPBE": {"on_each_member's_sign": {"agree": 3, "disagree": 0}, "on_each_pair's_order": {"agree": 3, "disagree": 0}}, "all methods": {"on_each_member's_sign": {"agree": 3, "disagree": 0}, "on_each_pair's_order": {"agree": 3, "disagree": 0}}, "rev-vdW-DF2 against r²SCAN+rVV10": {"on_each_member's_sign": {"agree": 3, "disagree": 0}, "on_each_pair's_order": {"agree": 3, "disagree": 0}, "mean_difference": -0.947, "mean_absolute_difference_as_percent_of_the_mean_size": 16.2, "mean_absolute_difference_in_changes_between_members_as_percent_of_their_mean_size": 2.8}, "RPBE against r²SCAN+rVV10": {"on_each_member's_sign": {"agree": 3, "disagree": 0}, "on_each_pair's_order": {"agree": 3, "disagree": 0}, "mean_difference": -2.82, "mean_absolute_difference_as_percent_of_the_mean_size": 48.2, "mean_absolute_difference_in_changes_between_members_as_percent_of_their_mean_size": 33.1}}}]}